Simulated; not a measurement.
{"formula": "K3Ac2NpSe6", "space_group": "C2/m", "property": "Bader charges", "method": {"name": "r²SCAN+rVV10, with Bader's analysis of the density", "program": "our DFT code", "known_error": "In our tests on over 100 crystals, our DFT code's and VASP's mean charges of an element differed by 0.01 e in the median, and by about 0.3 e at most, in perchlorates, where our DFT code's match a calculation with all the electrons."}, "notes": ["A Bader charge is not an oxidation state: in a salt it's usually smaller, and in an alloy it also counts how the atoms share the space.", "Our own script averages the atoms' charges, and gives any maximum of the density on a bond between two like atoms of a non-metal or metalloid to those atoms.", "The values leave out spin–orbit coupling.", "The remaining notes are on the crystal's structure and ground state.", "A partly filled 5f shell has several states in r²SCAN, and a calculation can end in one that is up to 0.1 eV per atom above the lowest, with another gap and another ranking of the magnetic orders.", "The ground state's moments on neptunium are the spins alone, without the orbital moments that spin–orbit coupling brings. The real moments on neptunium, and their order, may be quite different, or they may vanish.", "r²SCAN puts the filled 5f levels of neptunium too high and the empty ones too low, so the real gap may be much wider than r²SCAN's.", "With spin–orbit coupling a gap in r²SCAN+rVV10 is usually too narrow, so it needn't be nearer the real one than the gap without.", "r²SCAN+rVV10 can choose the wrong magnetic order, or give one to a crystal that really has none."], "caution": "The crystal's structure or ground state is in some doubt; see the notes after the results.", "structure": {"cell": {"a": 7.748, "b": 13.42, "c": 7.997, "beta": 108.92}, "sites": [["K", "2a", 0, 0, 0], ["K", "4g", 0, 0.3321, 0], ["Ac", "4h", 0, 0.1668, 0.5], ["Np", "2d", 0, 0.5, 0.5], ["Se", "4i", 0.2522, 0, 0.7184], ["Se", "8j", 0.2335, 0.3392, 0.7192]], "relaxed_in": "r²SCAN+rVV10", "starting_structure": "a calculated one from the Alexandria database"}, "values": {"mean_charges_e": {"K": 0.8, "Ac": 1.99, "Np": 1.82, "Se": -1.37}, "mean_basin_volumes_Å3": {"K": 22.0, "Ac": 26.0, "Np": 22.9, "Se": 42.1}}, "ground_state": {"method": "r²SCAN+rVV10", "program": "our DFT code", "energy_above_hull_meV_per_atom": 6, "magnetic_order": "antiferromagnetic"}, "notes_on_the_results": {"notes": ["The remaining notes are on the crystal's structure and ground state.", "The ground state's band edges weren't searched for again with spin–orbit coupling, so its gap with that may be too wide."]}, "run_times": {"this_property": ["Our DFT code, r²SCAN+rVV10 single point with Bader charges (24 atoms, 54 k-points, spin-polarised): 13 min on 16 vCPUs (Intel Xeon)."]}}